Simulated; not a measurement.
{"property": "core-level binding energies and their shifts (XPS)", "surface": "bare C54-TiSi₂(001)", "species": "NO (nitric oxide), adsorbed whole. Its O is bonded to 1 Ti of the surface; its N is bonded to 2 Si and 1 Ti of the surface.", "structure_from": "r²SCAN+rVV10 in our DFT code relaxed it, after a search with a learned potential. It's the lowest structure found in which the adsorbate stays whole, but the search also met a lower product of a reaction. In that functional it lies at -3.78 eV from the clean slab and the free adsorbate.", "series": ["Core levels after adsorption of light diatomic gases on bare C54-TiSi₂(001), changing the molecule", "Core levels after adsorption of NO on bare silicides and aluminides, changing the compound"], "slab": "The slab was cut from the bulk crystal, with 4 atomic layers. The lowest 2 are held at the bulk's places. Here its cell has 32 Ti, 64 Si, N and O in all, on 1.57 nm², which makes 0.64 of the added species per nm². This four-layer slab takes a slight (2×1) distortion, which is calculated and not a measured one. The clean face is metastable, as a rearranged form of a slab of 96 atoms lies about 1.1 eV lower in r²SCAN+rVV10.", "definition": "A binding energy is the energy that takes one electron out of that atom's core shell, with the other electrons relaxed and the nuclei held, as in the main line of an X-ray photoelectron spectrum (XPS). It counts from the Fermi level. For a shift from a gas, the clean face's work function is added. A shift is this line less the other, so that a positive one is a higher binding energy. Its initial-state part is the change in the depth of the shell's Kohn–Sham level without a hole, and its final-state part is the rest, which is negative where the hole is better screened. Satellites, multiplets and vibrations are left out.", "method": "Plane-wave PAW DFT in VASP 6.6.1, in r²SCAN, RPBE and PBEsol, all on that one structure, with a cutoff of 450 eV, real-space projectors, Gaussian smearing of 0.15 eV, a Γ-centred 3×3 mesh, and the Coulomb kernel cut off across the vacuum. The PAW files are Ti_sv, Si_GW, N_GW and O. Each energy is the difference of two self-consistent total energies, with and without the hole (ΔSCF). The hole is spherical and has no spin, and the rest of the core is frozen. The runs have no spin. The electron goes to the Fermi level. Our own classical correction, for a charge and its mirror image with the calculated dipole, takes out the repulsion of the hole's periodic images. Charges are Bader's, from critic2, and count the hole's own. They're only a rough guide to a shift, since a hole makes its atom's basin swell, and the border between two atoms of one element moves easily. So a species' gain of Bader electrons overstates what the hole draws from the slab, most of all where its atom is bonded to the surface. A bond here is a distance within about 0.4 Å of the sum of two covalent radii.", "scale": "The calculation gives only differences, so each functional is made to match one measured line of each element, which no shift depends on: O 1s at 539.9 eV in H2O gas (as given by Ozaki et al., 2016); N 1s at 405.52 eV in NH3 gas (as given by Jana and Herbert, 2023); Ti 2p3/2 at 453.8 eV from the Fermi level in titanium (as given by the X-Ray Data Booklet); Si 2p3/2 at 107.1 eV in SiH4 gas (our estimate from the 107.3 eV that Ozaki et al., 2016 give for Si 2p, which we take for the doublet's centre).", "known_errors": "Our lab check was on faces of metals, clean and with atoms or small molecules. r²SCAN missed 19 measured shifts of the substrate's own top atoms by 0.07 eV on average, or 20% of their mean size (RPBE by 0.06 eV and PBEsol by 0.06 eV), and by 0.1 at most, and had the right sign in 15 of the 15 of 0.2 eV or more. It missed 34 binding energies by 0.20 eV on average, or 0.05% (RPBE by 0.26 eV and PBEsol by 0.27 eV), and by 0.7 at most. In a change of those from one species or surface to another it missed by 0.29 eV, or 23% of the changes' mean size. That met our own marks. It had no case like this one, with such a species on this sort of substrate, so these values' errors may be larger. The scale of Ti is set in a metallic crystal, and carries over to other materials less well. On such scales r²SCAN's binding energies of gases were off from measurements by -0.1 to +0.1 eV for Sn, -1.2 to -0.3 eV for Ti, -1.1 to -0.3 eV for Cr, +0.3 to +0.4 eV for Fe and +0.2 to +0.9 eV for Co (at most 0.3%), and no other element was tested. A distance between such a line and another element's has that error too, and shifts between like compounds should be surer. On the molecules by which we chose the PAW files, r²SCAN's shifts differed on average from those of all-electron PySCF, whose whole core relaxes, by 0.03 eV for O (2%; 8 molecules; 0.05 eV in the final-state part alone), 0.04 eV for N (1%; 8 molecules; 0.02 eV in the final-state part alone), 0.09 eV for Ti (3%; 3 molecules; 0.10 eV in the final-state part alone) and 0.18 eV for Si (7%; 6 molecules; 0.11 eV in the final-state part alone). In tests on Al, Cu or Ru, a line moved by 0.02 eV on average and 0.07 at most with the holes twice as far apart, at the same coverage (6 holes, in PBEsol); by 0.01 eV on average and 0.02 at most with a finer k-mesh (6 holes, in PBEsol); by 0.04 eV on average and 0.14 at most with a cutoff of 600 eV and exact projectors (6 holes, in r²SCAN). At the top of a tall species the holes' distance moved one by 0.11 eV. No thicker slab of a metal was tested. No shift of a surface species from a free molecule was checked against measurements, and such a one also has the error of the face's vacuum level. The lines are for this coverage, and include the field of the species in the other cells. In three PBEsol tests outside metals, a quarter of the coverage moved a line by 0.14 to 0.37 eV, or 14 to 27% of the species' change to the vacuum level. A line also depends on its structure: bonds 0.02 Å shorter moved one molecule's Hf 4f by 0.22 eV.", "substrate": {"about": "Its own lines are of a hole in a supercell of 108 atoms of the bulk crystal, at the slab's calculated lattice. The scales' crystals have lattices of their own, so even a pure metal's line can differ a little from the one that sets its scale.", "binding_energy_eV": {"Ti 2p3/2": {"r²SCAN": 453.35, "RPBE": 453.39, "PBEsol": 453.36}, "Si 2p3/2": {"r²SCAN": 98.97, "RPBE": 99.08, "PBEsol": 99.16}}, "clean_face's_work_function_eV": {"r²SCAN": 3.76, "RPBE": 3.66, "PBEsol": 3.84}, "work_function_with_the_species_in_r²SCAN_eV": 4.02}, "lines": [{"line": "O 1s", "atom": "O1", "which_is": "O in NO, bonded to N, and to Ti of the surface", "atoms_like_it_with_itself": 1, "bond_lengths_ang": {"N": [1.39], "surface Ti": [1.93]}, "height_over_the_clean_face's_outermost_heavy_atom_ang": 1.9, "binding_energy_eV": {"r²SCAN": 530.86, "RPBE": 530.88, "PBEsol": 531.06}, "shifts": [{"from": "free H2O's O bonded to 2 H", "eV": {"r²SCAN": -5.28, "RPBE": -5.36, "PBEsol": -5.0}, "initial-state_part_in_r²SCAN_eV": 0.36, "final-state_part_in_r²SCAN_eV": -5.64}], "in_r²SCAN": {"bader_charge_without_and_with_the_hole_e": [-0.67, -0.46], "species'_gain_of_bader_electrons_with_the_hole": 0.7, "correction_for_the_hole's_images_already_included_eV": 0.0}}, {"line": "N 1s", "atom": "N2", "which_is": "N in NO, bonded to O, and to 2 Si and Ti of the surface", "atoms_like_it_with_itself": 1, "bond_lengths_ang": {"O": [1.39], "surface Si": [1.87, 1.88], "surface Ti": [2.09]}, "height_over_the_clean_face's_outermost_heavy_atom_ang": 1.0, "binding_energy_eV": {"r²SCAN": 398.66, "RPBE": 398.67, "PBEsol": 398.88}, "shifts": [{"from": "free NH3's N bonded to 3 H", "eV": {"r²SCAN": -3.1, "RPBE": -3.19, "PBEsol": -2.8}, "initial-state_part_in_r²SCAN_eV": 2.19, "final-state_part_in_r²SCAN_eV": -5.29}], "in_r²SCAN": {"bader_charge_without_and_with_the_hole_e": [-1.24, -1.07], "species'_gain_of_bader_electrons_with_the_hole": 0.65, "correction_for_the_hole's_images_already_included_eV": 0.0}}, {"line": "Ti 2p3/2", "atom": "Ti3", "which_is": "surface Ti bonded to 6 Si, and to O and N of the species", "atoms_like_it_with_itself": 1, "bond_lengths_ang": {"Si": [2.64, 2.64, 2.66, 2.77, 2.82, 2.84], "species O": [1.93], "species N": [2.09]}, "height_over_the_clean_face's_outermost_heavy_atom_ang": 0.1, "binding_energy_eV": {"r²SCAN": 454.2, "RPBE": 454.18, "PBEsol": 454.14}, "shifts": [{"from": "the substrate's own line", "eV": {"r²SCAN": 0.85, "RPBE": 0.79, "PBEsol": 0.78}, "initial-state_part_in_r²SCAN_eV": 1.06, "final-state_part_in_r²SCAN_eV": -0.21}], "in_r²SCAN": {"bader_charge_without_and_with_the_hole_e": [1.46, 1.05], "correction_for_the_hole's_images_already_included_eV": 0.0}}, {"line": "Si 2p3/2", "atom": "Si4", "which_is": "surface Si bonded to Si and 3 Ti, and to N of the species", "atoms_like_it_with_itself": 2, "bond_lengths_ang": {"Si": [2.56], "Ti": [2.6, 2.66, 2.83], "species N": [1.88]}, "height_over_the_clean_face's_outermost_heavy_atom_ang": 0.0, "binding_energy_eV": {"r²SCAN": 99.7, "RPBE": 99.75, "PBEsol": 99.84}, "shifts": [{"from": "the substrate's own line", "eV": {"r²SCAN": 0.72, "RPBE": 0.67, "PBEsol": 0.69}, "initial-state_part_in_r²SCAN_eV": 0.76, "final-state_part_in_r²SCAN_eV": -0.04}], "in_r²SCAN": {"bader_charge_without_and_with_the_hole_e": [0.21, -0.32], "correction_for_the_hole's_images_already_included_eV": 0.0}}], "agreement_of_the_functionals": {"shifts_whose_sign_they_agree_on": 4, "shifts_whose_sign_they_disagree_on": 0, "their_mean_span": "0.22 eV, or 9% of the shifts' mean size"}, "clean_face's_top_atoms'_binding_energies_in_r²SCAN_eV": ["Si bonded to 2 Si and 4 Ti, 0.1 Å deep: 99.04", "Ti bonded to 8 Si, 0.1 Å deep: 453.74", "Ti bonded to 10 Si, 2.2 Å deep: 453.35", "Ti bonded to 10 Si, 2.1 Å deep: 453.68", "Si bonded to 2 Si and 5 Ti, 2.2 Å deep: 99.11"], "structure": {"about": "In Å, with z along the outward normal. The atoms with lines are numbered, and the rest of the species and the slab's nearest atoms follow.", "cell_ang": [[12.547, 0.0, 0.0], [-1.763, 12.492, 0.0], [0.0, 0.0, 19.0]], "atoms": ["O1 0.00 0.00 0.00", "N2 -1.07 -0.36 -0.82", "Ti3 0.69 0.25 -1.78", "Si4 -2.12 0.80 -1.86", "Si -1.18 -1.90 -1.87", "Si -2.50 2.03 -4.07", "Ti -1.70 -0.55 -4.04", "Si 1.07 -1.10 -4.01", "Si -0.25 2.71 -1.96", "Si 0.13 1.51 -4.05", "Ti -2.90 3.33 -1.95", "Si -4.76 1.37 -1.86", "Si 3.36 -0.51 -1.95", "Si 2.30 2.55 -1.96", "Ti -4.01 -1.30 -2.02", "Si 1.46 -2.48 -1.89", "Ti 2.83 1.02 -4.00", "Si -4.40 0.05 -4.07"]}, "run_times": ["the ground state of a slab in VASP, in PBEsol and then RPBE and then r²SCAN (98 atoms): 1,624 s on 16 vCPUs (AMD EPYC).", "a core hole of a slab in VASP, in PBEsol and then RPBE and then r²SCAN, 4 runs (98 atoms): 1,801 to 5,541 s each on 16 vCPUs (AMD EPYC, Intel Xeon)."]}